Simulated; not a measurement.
{"formula": "BaSbO2Cl", "space_group": "Cmcm", "property": "point defect", "of": {"defect": "Cl vacancy"}, "method": {"name": "DD-RSH-CAM supercell at one k-point, with the atoms held where r²SCAN left them after a search in PBEsol, and corrected for its size", "program": "VASP 6.6.1, with our DFT code for the band gap and the permittivities, and pydefect 0.10.1 for the correction", "known_error": "Seven anion vacancies' levels were 0.2 eV from measured ones on average."}, "notes": ["Charges from +1 to −1 were calculated, in a supercell of 60 atoms whose images lie 11.1 Å apart. There, at one mean-value k-point, away from Γ, VASP relaxed seven defect structures with PBEsol, and then, with r²SCAN, the best at each charge that the defect held. A relaxation stops, often at its first step in the second functional, once it is predicted to gain under 4 meV more in the first or 8 meV in the second, and that gain is counted. One that runs out of steps may have up to 50 meV left. The size correction (after Kumagai and Oba) uses a static permittivity of 9.1 to 12.3 by axis.", "In our tests on nine oxides of Zn, Cd or main-group metals, DD-RSH-CAM's gap was always wider than the measured one, by 0.7 eV on average. So this gap may be too wide, and levels may lie nearer one edge or both than is given.", "The remaining notes are on the crystal's structure and ground state.", "The gap in r²SCAN is typically 20 to 30% too narrow, by our tests."], "caution": "Some of these results are doubtful; see the notes after them.", "values": {"host_band_gap_eV": 5.08, "stable_charges": null, "transition_levels": [{"charges": "+1/-1", "above_valence_band_eV": null, "below_conduction_band_eV": null}]}, "structure": {"cell": {"a": 5.88, "b": 12.924, "c": 5.544}, "sites": [["Ba", "4c", 0, 0.1278, 0.25], ["Sb", "4c", 0, 0.4311, 0.25], ["O", "8e", 0.2837, 0, 0], ["Cl", "4c", 0, 0.7518, 0.25]], "relaxed_in": "r²SCAN", "starting_structure": "a measured one from the Crystallography Open Database"}, "ground_state": {"method": "r²SCAN", "program": "our DFT code", "energy_above_hull_meV_per_atom": 0, "magnetic_order": "none"}, "notes_on_the_results": {"notes": ["VASP then ran DD-RSH-CAM on two of the defect's structures and on the perfect cell, with the atoms held. Those are the states that were stable in r²SCAN or might become so, and the hybrid hasn't tested any other charge. The valence-band top is the perfect cell's highest level, moved by r²SCAN's step from its k-point to the true top, and the gap of 5.1 eV is DD-RSH-CAM's by our DFT code. These values leave out spin–orbit coupling, which narrows the ground state's gap by 0.02 eV. DD-RSH-CAM's share of exact exchange falls from 100% at short range to 27% at long range, which is the inverse of the crystal's electronic permittivity, and is half way between at 0.4 Å.", "As the Fermi level rises through the gap, the defect's charge seems to go from +1 to −1. (+1/−1) isn't settled: at a charge of 0, the search for a trapped electron found only one that has at most a quarter of its orbital on any one atom, and whose depth this method can't give. Such a carrier can still be a small polaron that one atom shares with its neighbours. By r²SCAN or r²SCAN+rVV10, with the self-interaction taken out, most that we examined had over two thirds of their orbital on seven atoms. Whatever that state's energy, the charges +1 and −1 cross 3.60 eV above the valence-band top and 1.48 eV below the conduction-band bottom, so the donor level is at least that deep. The charge of −1 may not be stable at all, since the state at a charge of 0 may lie lower.", "Counting from the valence-band top, the study from r²SCAN's energies, in HSE06's gap of 4.0 eV, has (+1/−1) unsettled at 2.89 eV. Not all of that study's levels are settled.", "At a charge of +1, its 4 nearest Ba (at first 3.18 to 3.35 Å away) move about 0.1 Å outwards, its 4 nearest Sb (at first 3.64 to 3.74 Å away) move by under 0.05 Å on average, and its 8 nearest O (at first 3.76 to 3.87 Å away) move by under 0.05 Å on average. At a charge of −1, its 4 nearest Ba (at first 3.18 to 3.35 Å away) move about 0.05 Å outwards, its 4 nearest Sb (at first 3.64 to 3.74 Å away) move by up to 0.8 Å inwards, and its 8 nearest O (at first 3.76 to 3.87 Å away) move by under 0.05 Å on average.", "At a charge of −1, DD-RSH-CAM leaves a force of 1.1 eV/Å, net of any in the perfect cell, on an atom, so that state might gain up to some tenths of an eV by relaxing.", "The study in r²SCAN has these doubts, which the hybrid hasn't tested. With the Fermi level at the conduction-band bottom, O on Cl's site and a distant vacancy of O together cost 0.6 eV less, so there this vacancy may turn into such a pair."]}, "run_times": {"this_property": ["Our DFT code, r²SCAN DFPT permittivity and Born charges with their ground state (10 atoms, 48 k-points, further k-points of its own for the field's response): 14 s on 16 vCPUs (AMD EPYC).", "Our DFT code, RPA@r²SCAN dielectric matrix at one q-point with its ground state (10 atoms, 4 k-points, 879 empty bands, 150 eV screening cutoff): 29 s on 16 vCPUs (Intel Xeon).", "Our DFT code, DD-RSH-CAM single point (10 atoms, 36 k-points): 45 s on 16 vCPUs (Intel Xeon).", "Our DFT code, DD-RSH-CAM's screened stand-in single point with band energies (10 atoms, 36 k-points, bands at 3 k-points): 38 s on 16 vCPUs (AMD EPYC).", "Our DFT code, r²SCAN single point (10 atoms, 48 k-points): 7 s on 4 vCPUs (AMD EPYC).", "Our DFT code, HSE06 single point with band energies (10 atoms, 36 k-points, bands at 3 k-points): 43 s on 16 vCPUs (AMD EPYC).", "Our DFT code, r²SCAN single point with band energies (10 atoms, 90 k-points, bands at 4 k-points): 10 s on 4 vCPUs (AMD EPYC).", "Our DFT code, r²SCAN DFPT Γ-point phonons, permittivity and Born charges with their ground state (10 atoms, 48 k-points, further k-points of its own for the field's response): 26 s on 16 vCPUs (AMD EPYC).", "pydefect, finite-size charge corrections, 11 runs: 2 to 3 s each on 4 vCPUs, summing to 27 s.", "Its runs, timed or not, include those on the perfect crystal, and the semilocal search for the defect's structures."]}}